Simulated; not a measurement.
{"formula": "YMnO3", "space_group": "P6_3/mmc", "property": "altermagnetism and spin splitting", "method": {"name": "r²SCAN+U (U = 1.7 eV on Mn)", "program": "dft", "known_error": "Its classing of a given order agreed with a second analysis for all 137 antiferromagnets in our tests, so it is as sure as the calculated order and structure."}, "notes": ["These values belong to the calculated collinear order, which may well not be the real one, and another order would have others.", "The remaining notes are on the crystal's structure and ground state.", "A real form can lie above another if it is made at high pressure or temperature. DFT can also misrank two forms, as r²SCAN puts rutile above anatase, and hcp Co above bcc.", "In our tests on oxides, the gap in r²SCAN with a U missed measured ones by 0.5 eV on average, and was about as often too wide as too narrow.", "r²SCAN+U can choose the wrong magnetic order, or give one to a crystal that really has none."], "caution": "The crystal's structure or ground state is in some doubt; see the notes after the results.", "structure": {"cell": {"a": 3.582, "c": 11.252}, "sites": [["Y", "2a", 0, 0, 0], ["Mn", "2c", "1/3", "2/3", 0.25], ["O", "2b", 0, 0, 0.25], ["O", "4f", "1/3", "2/3", 0.0846]], "relaxed_in": "r²SCAN+U (U = 1.7 eV on Mn)", "starting_structure": "a calculated one from the Materials Project"}, "values": {"is_altermagnet": false, "largest_spin_moment_within_a_sphere_μB": 3.24}, "measured": ["Measured on YMnO3 (hexagonal, P63cm): ordered moment 3.3 μB (for Mn, 10 K, neutron powder diffraction).", "Measured on YMnO3 (P63cm): ordered moment 3.3 μB (for Mn, 10 K, neutron powder diffraction).", "Measured on YMnO3 (hexagonal, P63cm): ordered moment 2.9 μB (for Mn, 30 K, neutron powder diffraction)."], "ground_state": {"method": "r²SCAN+U", "program": "dft", "energy_above_hull_meV_per_atom": 22, "magnetic_order": "antiferromagnetic"}, "notes_on_the_results": {"notes": ["In the calculated order, spins are opposed in 2/3 of the Mn–Mn pairs at 3.58 Å. The real crystal's pattern can be another.", "It isn't an altermagnet, since a translation takes one spin's atoms to the other's, which makes the two spins' bands the same at every k-point. None of the orders that were searched is one.", "The remaining notes are on the crystal's structure and ground state.", "The crystal lies 22 meV per atom above another structure of this formula, a measured one (COD 2011820) in space group P6_3cm.", "In its magnetic order, a distortion strains the crystal by up to 0.3%, which is averaged out in the structure that is given."]}}